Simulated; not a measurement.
{"formula": "C6H5BF2O2", "space_group": "P2_1/c", "property": "effective masses", "method": {"name": "r²SCAN+rVV10 without spin–orbit coupling or phonons, as the bare bands' conductivity masses, averaged over each edge's carriers at 300 K", "program": "The DFT code and BoltzTraP2 26.3.1"}, "notes": ["A carrier's mass is the harmonic mean over directions.", "The distance to the next band is the least at one k-point, among the states within 0.1 eV of the edge.", "Values are capped at 50 mₑ. A heavier mass is only rough, and the interpolation's noise can make it far too light.", "Coordinates of k are in the reciprocal axes of the conventional cell.", "The remaining notes are on the crystal's structure and ground state.", "In a crystal of molecules, the gap in r²SCAN+rVV10 was typically 35 to 45% narrower than by G₀W₀ in our tests."], "values": {"electron_mass_mₑ": 3.5, "electron_masses_by_direction_mₑ": {"along b": 1.6, "at 2° from a": 5.4, "at 2° from the normal to the ab plane": 40}, "electron_density_of_states_mass_mₑ": 4.9, "effective_density_of_conduction_states_at_300_K_per_cm3": 2.7e+20, "conduction_bottom_at": "zone-boundary point k = (0.5, 0.5, 0)", "distance_to_the_next_conduction_band_eV": 0.0, "hole_mass_mₑ": 4.1, "hole_masses_by_direction_mₑ": {"along b": 1.9, "along a": 4.8, "normal to the ab plane": "over 50"}, "hole_density_of_states_mass_mₑ": 6.3, "effective_density_of_valence_states_at_300_K_per_cm3": 4e+20, "valence_top_at": "zone-boundary point k = (0.5, 0.5, 0)", "distance_to_the_next_valence_band_eV": 0.0}, "structure": {"cell": {"a": 3.976, "b": 5.085, "c": 30.265, "beta": 92.37}, "sites": [["C", "4e", 0.0475, 0.2623, 0.328], ["C", "4e", 0.0189, 0.7331, 0.1277], ["C", "4e", 0.0866, 0.5798, 0.2019], ["C", "4e", 0.2081, 0.5294, 0.1109], ["C", "4e", 0.2771, 0.1238, 0.6859], ["C", "4e", 0.3369, 0.1546, 0.6417], ["H", "4e", 0.0435, 0.595, 0.2369], ["H", "4e", 0.2036, 0.0777, 0.8172], ["H", "4e", 0.29, 0.608, 0.5464], ["H", "4e", 0.4812, 0.2278, 0.5162], ["H", "4e", 0.4904, 0.1843, 0.1306], ["B", "4e", 0.3015, 0.5056, 0.0613], ["O", "4e", 0.3189, 0.7182, 0.0336], ["O", "4e", 0.385, 0.2355, 0.5456], ["F", "4e", 0.1157, 0.0869, 0.901], ["F", "4e", 0.4138, 0.2015, 0.2155]], "relaxed_in": "r²SCAN+rVV10", "starting_structure": "a measured one from the Crystallography Open Database"}, "ground_state": {"method": "r²SCAN+rVV10", "program": "dft", "energy_above_hull_meV_per_atom": 292, "magnetic_order": "none"}, "notes_on_the_results": {"notes": ["Two bands meet at the conduction bottom, to within 5 meV.", "Holes, whose edge lies at the zone-boundary point k = (0.5, 0.5, 0): 1.89 mₑ along b, 4.83 along a and over 28000 normal to the ab plane, with a harmonic mean of 4.07. Their density-of-states mass, with all bands and valleys, is 6.35 mₑ. Four bands meet at the edge, to within 5 meV.", "The remaining notes are on the crystal's structure and ground state.", "Its volume ends 6% smaller than in the measured structure from which it began. The calculation leaves out thermal and zero-point expansion.", "Another structure of this formula, in space group P2_1/c too, made of separate C₆H₅BO₂F₂ molecules whose atoms are bonded differently, lies 6 meV per atom below the crystal."], "on_the_method": {"known_error": "We have no test on crystals of molecules or on bands as narrow as its electrons' and holes', whose masses depend strongly on the functional, and whose real carriers often hop as small polarons."}}, "run_times": {"this_property": ["r²SCAN+rVV10 single point with band energies, 6 runs (64 atoms, 24 k-points): from 18 s (bands at 2 k-points) to 43 s (bands at 320 k-points) on 16 vCPUs, summing to 3.0 min.", "BoltzTraP2, band interpolation and Boltzmann transport (64 atoms, 8 bands, 233 irreducible k-points): 3 s on 4 vCPUs (Intel Xeon).", "Together these used 49 vCPU-minutes."]}}